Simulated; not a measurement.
{"formula": "BaAg6Al4", "space_group": "P-6m2", "property": "plasma frequency and Fermi velocity", "method": {"name": "r²SCAN", "program": "The DFT code and BoltzTraP2 26.3.1", "known_error": "In our tests on 28 metals, its plasma frequencies missed the measured ones by 13% in the median and were mostly too high, most of all in the magnets Fe and FeSn, at 1.7 and 2.6 times the measured."}, "notes": ["BoltzTraP2 interpolated the bands from 540 irreducible k-points. The sums over the Fermi surface are at 300 K, without spin–orbit coupling. The plasma frequency is Drude's, unscreened. All electrons are taken to have one mean free path λ, which isn't calculated. Correlations that make electrons heavier are left out."], "values": {"plasma_frequency_eV": 5.17, "rms_fermi_velocity_1e5_m_per_s": 7.02, "resistivity_times_mean_free_path_1e-16_ohm_m2": 14.1, "lowest_plasma_frequency_eV": 4.65, "highest_plasma_frequency_eV": 6.07, "resistivity_times_mean_free_path_along_best_axis_1e-16_ohm_m2": 10.6, "resistivity_times_mean_free_path_along_worst_axis_1e-16_ohm_m2": 16.9}, "structure": {"cell": {"a": 7.513, "c": 4.435}, "sites": [["Ba", "1a", 0, 0, 0], ["Ag", "3j", 0.5353, 0.4647, 0], ["Ag", "3k", 0.2059, 0.7941, 0.5], ["Al", "1c", "1/3", "2/3", 0], ["Al", "3k", 0.7923, 0.2077, 0.5]], "relaxed_in": "r²SCAN", "starting_structure": "a calculated one from the Alexandria database"}, "ground_state": {"method": "r²SCAN", "program": "dft", "energy_above_hull_meV_per_atom": 73, "magnetic_order": "none"}, "notes_on_the_results": {"notes": ["The plasma frequency is 4.65 eV in the ab plane and 6.07 along c, with a root mean square of 5.17. On their own k-mesh, these sums have 0.41 states per eV and atom at the Fermi level.", "The resistivity times λ is 16.9 × 10⁻¹⁶ Ω m² in the ab plane and 10.6 along c, with a harmonic mean of 14.1."]}, "run_times": {"this_property": ["r²SCAN single point with band energies (11 atoms, 243 k-points, bands at 42 k-points): 25 s on 4 vCPUs (AMD EPYC).", "r²SCAN single point with band energies, 6 runs (11 atoms, 243 k-points): from 15 s (bands at 96 k-points) to 39 s (bands at 320 k-points) on 16 vCPUs (AMD EPYC), summing to 2.8 min.", "BoltzTraP2, band interpolation and Boltzmann transport, 4 runs (11 atoms, 7 bands): from 10 s (96 irreducible k-points) to 12 s (540 irreducible k-points) on 4 vCPUs (AMD EPYC), summing to 45 s.", "Together these used 50 vCPU-minutes."]}}